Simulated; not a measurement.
{"formula": "Fe5GeB2", "space_group": "I4/mcm", "property": "magnetic ground state among collinear orders", "method": {"name": "r²SCAN", "program": "dft", "known_error": "On metals of V to Ni other than oxides and halides in our tests, it told rightly whether a magnet has a net moment or is an antiferromagnet in 82 of 96, made strong magnets' net moments 14% too large on average, and gave moments to 13 of 22 that have no magnetic order. Its competing phases and elements may have used one too. Put on one zero, their energies agreed within 0.13 meV per atom in nine of ten, but about one magnetic run in fifty ended in another state."}, "notes": ["The moments are spins alone, and a site's is that within a sphere whose radius is about 0.4 of its atom's shortest bond.", "A label such as Fe1 counts that element's sites, in the structure's order.", "Moments that are too large can reverse the polarisation's sign, as they do in iron.", "r²SCAN puts the magnetic metals Cr, Fe and Co too low in energy beside many of their compounds, so one that has been made can seem unstable, most of all where that element is among its competing phases.", "In our tests r²SCAN made most magnetic metals' net moments too large, a few by over half. A weak moment can be several times too large, and even a large one may not be real."], "caution": "Some of these results are doubtful; see the notes after them.", "values": {"magnetic_order": "ferromagnetic", "kind_of_order_is_decided_in_this_method": true, "net_moment_μB_per_formula_unit": 11.66, "magnetisation_T": 1.65, "site_moments_μB": {"Fe1": 2.63, "Fe2": 2.36, "Ge": -0.08, "B": -0.11}, "spin_polarisation_at_fermi_level_percent": -44, "list_of_orders": [{"order": "parallel spins", "energy_meV_per_magnetic_atom": 0}, {"order": "spins opposed in none of the Fe1–Fe2 pairs at 2.52 Å, all of the Fe2–Fe2 pairs at 2.76 Å and none at 2.95 Å", "energy_meV_per_magnetic_atom": 28}, {"order": "spins opposed in half of the Fe1–Fe2 pairs at 2.52 Å, none of the Fe2–Fe2 pairs at 2.76 Å and none at 2.95 Å", "energy_meV_per_magnetic_atom": 120}, {"order": "spins opposed in all of the Fe1–Fe2 pairs at 2.52 Å, none of the Fe2–Fe2 pairs at 2.76 Å and none at 2.95 Å", "energy_meV_per_magnetic_atom": 287}]}, "structure": {"cell": {"a": 5.594, "c": 10.495}, "sites": [["Fe", "4c", 0, 0, 0], ["Fe", "16l", 0.1664, 0.6664, 0.1343], ["Ge", "4a", 0, 0, 0.25], ["B", "8h", 0.3821, 0.8821, 0]], "relaxed_in": "r²SCAN", "starting_structure": "a calculated one from the Alexandria database"}, "ground_state": {"method": "r²SCAN", "program": "dft", "energy_above_hull_meV_per_atom": 37}, "notes_on_the_results": {"notes": ["By their coarse meshes of k-points, the list's energies can be several meV off.", "The polarisation is averaged over about 0.1 eV, and is negative since it favours the minority spin.", "This is the lowest state found from 21 collinear starts. The list's distances and energies, per Fe, are from rougher runs with fewer k-points, on the structure relaxed from parallel spins. With the two compared states relaxed and with the full k-points, the best other state lies 23 meV per Fe higher. The list leaves out further states, from +156 up."]}}